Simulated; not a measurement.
{"formula": "AgGa2Al2", "space_group": "R-3m", "property": "orbital make-up of the electronic states", "method": {"name": "r²SCAN, with Löwdin's projections of the states", "program": "our DFT code", "known_error": "In our tests on 61 crystals, our DFT code and VASP agreed within 0.05 eV on a centre and 1 point on a share nine times in ten, but another choice of orbitals often changes a share by 10 to 60% of itself, and typically moves a centre by 0.1 eV, or by 0.3 for an early metal's d and 0.7 for a metal's p."}, "notes": ["Our DFT code projects the states on free atoms' orbitals, made orthogonal by Löwdin's method, and our own script averages over energy, so counts and shares are approximate.", "A shell's centre is the mean energy of the middle 80% of its filled states, over all its element's atoms, and its marks are the means around their 10% and 90% points. Its count includes its share of the bonds, so a formally empty shell has one too.", "Energies are from the Fermi level, and states are counted down to −12 eV, or −17 for Ga 4s, Ga 4p and Al 3p. A shell may have gaps between its marks, so its centre is a mean and needn't be a level. Weight in a distant band can pull a mark far out, and the centre too.", "Densities of states are of both spins, and are converged to about 5%, except beside narrow peaks and in dips. Those at the Fermi level are averaged over about 0.1 eV, so beside a steep edge they take in its tail.", "The rest of the states lies in shells that aren't named, such as most elements' outer s, or in no orbital, as between the atoms. Most metals' empty p shells aren't projected on, so their neighbours' counts and shares take in part of that weight."], "values": {"filled_shells": {"Ag 4d": {"electrons_per_atom": 9.8, "centre_eV": -5.72, "lower_mark_eV": -7.0, "upper_mark_eV": -4.3}, "Ga 4s": {"electrons_per_atom": 1.2, "centre_eV": -5.17, "lower_mark_eV": -10.3, "upper_mark_eV": -0.9}, "Ga 4p": {"electrons_per_atom": 1.8, "centre_eV": -4.66, "lower_mark_eV": -9.6, "upper_mark_eV": -0.9}, "Al 3p": {"electrons_per_atom": 2.1, "centre_eV": -4.44, "lower_mark_eV": -8.7, "upper_mark_eV": -0.8}}, "states_at_the_fermi_level_per_eV_per_atom": 0.35, "mean_states_per_eV_per_atom_in_ranges_from_the_fermi_level": {"−1.5 to 0 eV": 0.33, "−0.3 to 0 eV": 0.32, "0 to 0.3 eV": 0.36, "0 to 1.5 eV": 0.38}, "shares_at_the_fermi_level_percent": {"Al 3p": 31, "Ga 4p": 26, "Ga 4s": 15, "Ag 4d": 3, "the rest": 24}, "states_at_the_fermi_level_per_eV_per_atom_of_its_element": {"Ag 4d": 0.06, "Ga 4s": 0.13, "Ga 4p": 0.23, "Al 3p": 0.28}}, "structure": {"cell": {"a": 2.892, "c": 35.083}, "sites": [["Ag", "3a", 0, 0, 0], ["Ga", "6c", 0, 0, 0.1312], ["Al", "6c", 0, 0, 0.3988]], "relaxed_in": "r²SCAN", "starting_structure": "a calculated one from the Alexandria database"}, "ground_state": {"method": "r²SCAN", "program": "our DFT code", "energy_above_hull_meV_per_atom": 101, "magnetic_order": "none"}, "notes_on_the_results": {"notes": ["Within 1.5 eV of the Fermi level the density of states, per eV and atom and averaged over about 0.1 eV, is highest (0.40) at +1.45 eV. Within 1.5 eV of the Fermi level it is lowest (0.30) at the lower end of that range."]}, "run_times": {"this_property": ["Our DFT code, r²SCAN single point with density of states (5 atoms, 14×14×14 k-mesh, 26×26×26 k-mesh for the density of states): 21 s on 16 vCPUs (AMD EPYC)."]}}